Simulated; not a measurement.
{"formula": "La5O4(SeO3)2Br3", "space_group": "C2/m", "property": "spin–orbit splittings at the band edges", "method": {"name": "r²SCAN with spin–orbit coupling", "program": "dft", "known_error": "In our tests on 11 semiconductors with no atom heavier than tellurium, r²SCAN's split-off energies were typically 5% under the measured ones (in Carrier and Wei, arXiv:cond-mat/0403409), while its gaps are usually too narrow, and its spin splittings have had only one test against measurement (Sakano et al., arXiv:1205.3005)."}, "notes": ["The bands, and so the gap, were made self-consistent with spin–orbit coupling, with no atom moved.", "The crystal has an inversion, which with time reversal keeps every level twofold, so no band's spins are split.", "Coordinates of k are in the reciprocal axes of the conventional cell.", "The remaining notes are on the crystal's structure and ground state.", "The gap in r²SCAN is typically 20 to 30% too narrow, by our tests."], "values": {"r²SCAN_gap_without_the_coupling_eV": 4.01, "r²SCAN_gap_with_the_coupling_eV": 3.95, "valence_top_at": "zone-boundary point k = (0.5, 0.5, −0.5)", "conduction_bottom_at": "Γ", "valence_spin_splitting_meV": 0, "valence_spin_splitting_coefficient_α_eV_Å": 0, "conduction_spin_splitting_meV": 0, "conduction_spin_splitting_coefficient_α_eV_Å": 0}, "structure": {"cell": {"a": 13.061, "b": 5.689, "c": 10.316, "beta": 94.03}, "sites": [["La", "2a", 0, 0, 0], ["La", "4i", 0.2954, 0, 0.1065], ["La", "4i", 0.3832, 0, 0.7596], ["Se", "4i", 0.0757, 0, 0.6967], ["Br", "2d", 0, 0.5, 0.5], ["Br", "4i", 0.1858, 0, 0.3725], ["O", "4i", 0.2006, 0, 0.7485], ["O", "8j", 0.039, 0.2307, 0.7936], ["O", "8j", 0.1486, 0.2543, 0.0603]], "relaxed_in": "r²SCAN", "starting_structure": "a guess, made by putting other elements into another crystal's structure, and relaxing or resizing it with learned potentials"}, "ground_state": {"method": "r²SCAN", "program": "dft", "energy_above_hull_meV_per_atom": 0, "magnetic_order": "none"}, "notes_on_the_results": {"notes": ["Without the coupling, neither edge is a threefold level that lies clear of the other bands, so no split-off energy is given."]}, "run_times": {"this_property": ["r²SCAN+SOC single point with band energies (20 atoms, 30 k-points, with a search for the band edges over many further k-points): 50 s on 16 vCPUs (Intel Xeon)."]}}